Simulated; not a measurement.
{"formula": "KCrHfS4", "space_group": "Pm", "property": "relaxed structure and formation energy", "method": {"name": "r²SCAN", "program": "dft", "known_error": "On compounds other than oxides and halides in our tests, it missed measured formation enthalpies by 0.06 eV per atom and volumes by 1.6% on average. Its competing phases and elements may have used any of our builds. Put on one zero, their energies agreed within 0.13 meV per atom in nine of ten, but about one magnetic run in fifty ended in another state."}, "notes": ["A learned potential took the relaxation's first steps, and DFT finished it. No distortion of lower symmetry was looked for, except any that an order of spins or orbitals brings, so the crystal may be unstable against one.", "The values with spin–orbit coupling rest on a further run, with no atom moved and the spins started along c. All the others leave it out.", "The hull is built from a list of measured and predicted phases of these elements, in the same method. Most of those were relaxed by a learned potential and then loosely by DFT, which in a few left the potential's cell as it was.", "In our tests the cohesive energies of 22 transition metals missed by 0.4 eV per atom on average, and a compound carries its elements' errors in proportion.", "A label such as S1 counts that element's sites, in the structure's order.", "Our list of phases has no other structure of this formula, so none was compared.", "Its gap is called direct or indirect in the zone of the magnetic cell, which is twice as large as the crystal's primitive cell and folds its bands.", "r²SCAN can choose the wrong magnetic order, or give one to a crystal that really has none."], "caution": "Some of these results are doubtful; see the notes after them.", "structure": {"cell": {"a": 6.121, "b": 3.641, "c": 7.86, "beta": 104.92}, "sites": [["K", "1a", 0, 0, 0], ["Cr", "1a", 0.1436, 0, 0.5064], ["Hf", "1b", 0.644, 0.5, 0.5029], ["S", "1a", 0.5324, 0, 0.6909], ["S", "1a", 0.7568, 0, 0.3166], ["S", "1b", 0.0514, 0.5, 0.6842], ["S", "1b", 0.2362, 0.5, 0.3271]], "relaxed_in": "r²SCAN", "before_relaxation": {"source": "a guess, made by putting other elements into another crystal's structure, and relaxing or resizing it with learned potentials", "space_group": "Pm", "cell": {"a": 6.087, "b": 3.648, "c": 7.916, "beta": 104.79}, "sites": [["K", "1a", 0, 0, 0], ["Cr", "1a", 0.1426, 0, 0.5062], ["Hf", "1b", 0.6422, 0.5, 0.5009], ["S", "1a", 0.5326, 0, 0.6878], ["S", "1a", 0.7547, 0, 0.3168], ["S", "1b", 0.0489, 0.5, 0.6827], ["S", "1b", 0.2344, 0.5, 0.327]]}}, "values": {"formation_energy_eV_per_atom": -1.552, "energy_above_hull_meV_per_atom": 0, "cohesive_energy_eV_per_atom": 4.77, "band_gap_eV": 1.68, "gap_is_direct": false, "least_direct_gap_eV": 1.71, "density_g_per_cm3": 3.9, "volume_Å3_per_atom": 24.18, "magnetic_order": "antiferromagnetic", "kind_of_order_is_decided_in_this_method": true, "net_moment_μB_per_formula_unit": 0.0, "formation_energy_with_spin_orbit_eV_per_atom": -1.55, "band_gap_with_spin_orbit_eV": 1.67, "dimensions_of_bonding": 3, "is_polar": true, "nearest_neighbours_Å": {"Cr–S": 2.45, "Hf–S": 2.52, "K–S": 3.16}, "neighbours": {"K": "6 S at 3.16 to 3.24 Å [distorted KS₆ trigonal prism]", "Cr": "6 S (4 at 2.45 and 2 at 2.46 Å) [CrS₆ octahedron, angles 84 to 96°]", "Hf": "6 S at 2.52 to 2.55 Å [HfS₆ octahedron, angles 87 to 94°]", "S1 and S2": "1 Cr at 2.45 Å, 2 Hf at 2.54 to 2.55 Å and 1 K at 3.21 to 3.24 Å", "S3 and S4": "2 Cr at 2.45 to 2.46 Å, 1 Hf at 2.52 to 2.53 Å and 2 K at 3.16 to 3.18 Å"}, "shortest_distances_of_other_pairs_Å": {"Cr–Hf": 3.55, "K–K": 3.64, "Cr–Cr": 3.64, "Hf–Hf": 3.64, "K–Cr": 3.85}, "lowest_mixture_of_other_formulas": [{"formula": "K2Hf3S7", "space_group": "P-1", "share_of_atoms": 0.571, "formation_energy_eV_per_atom": -1.81, "structure_is_from": "our own calculations"}, {"formula": "KCr3S5", "space_group": "C2/m", "share_of_atoms": 0.429, "formation_energy_eV_per_atom": -1.182, "structure_is_from": "the Materials Project"}], "energy_above_that_mixture_meV_per_atom": -11}, "notes_on_the_results": {"notes": ["Through its 6 S, Cr shares edges with 2 Cr and 4 Hf. Through its 6 S, Hf shares edges with 4 Cr and 2 Hf. That count leaves out K.", "The formation energy is relative to bcc K, antiferromagnetic bcc Cr, hcp Hf and orthorhombic S₈.", "The relaxed crystal is itself among the listed phases, one built by analogy with a form of KCrSnS₄.", "Without a U, the gap in r²SCAN of a compound with moments on an open d shell can be several times too narrow."]}, "run_times": {"relaxation_and_ground_state": ["The learned potential PET-OMat, first guess at the structure, which DFT may not use (7 atoms): 10 s on 4 vCPUs (AMD EPYC).", "r²SCAN single point, 19 runs: from 5 s (7 atoms, 36 k-points, light settings) to 51 s (28 atoms, 12 k-points, spin-polarised, light settings) on 4 vCPUs (Intel Xeon), summing to 7.5 min.", "r²SCAN single point (14 atoms, 120 k-points, spin-polarised): 19 s on 16 vCPUs (Intel Xeon).", "r²SCAN relaxation (7 atoms, 60 k-points, spin-polarised, 5 steps): 10 s on 16 vCPUs (Intel Xeon).", "r²SCAN single point with band energies, 2 runs (14 atoms, 120 k-points, spin-polarised): 34 s (bands at 26 k-points) and 56 s (bands at 86 k-points) on 16 vCPUs (Intel Xeon).", "r²SCAN single point with band energies (14 atoms, 18 k-points, bands at 12 k-points, spin-polarised): 35 s on 4 vCPUs (Intel Xeon).", "r²SCAN+SOC single point with band energies (14 atoms, 18 k-points, bands at 12 k-points): 35 s on 16 vCPUs (Intel Xeon).", "Together these used 74 vCPU-minutes."]}}